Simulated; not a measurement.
{"formula": "Yb2Cu4As3", "space_group": "P-62m", "property": "plasma frequency and Fermi velocity", "method": {"name": "r²SCAN", "program": "The DFT code and BoltzTraP2 26.3.1", "known_error": "In our tests on 28 metals, its plasma frequencies missed the measured ones by 13% in the median and were mostly too high, most of all in the magnets Fe and FeSn, at 1.7 and 2.6 times the measured."}, "notes": ["BoltzTraP2 interpolated the bands from 1452 irreducible k-points. The sums over the Fermi surface are at 300 K, without spin–orbit coupling. The plasma frequency is Drude's, unscreened. All electrons are taken to have one mean free path λ, which isn't calculated. Correlations that make electrons heavier are left out.", "The remaining notes are on the crystal's structure and ground state.", "r²SCAN binds trivalent Yb too weakly, by about 0.6 eV for each Yb atom beyond its usual error, and divalent YbCl₂ by 0.4, in our tests against measurement. It also puts Yb's filled 4f levels too high, which narrows the gap of a compound of divalent Yb or closes it."], "caution": "The crystal's structure or ground state is in some doubt; see the notes after the results.", "structure": {"cell": {"a": 13.221, "c": 4.006}, "sites": [["Yb", "2c", "1/3", "2/3", 0], ["Yb", "3f", 0.4351, 0, 0], ["Yb", "3g", 0.8158, 0, 0.5], ["Cu", "1a", 0, 0, 0], ["Cu", "3g", 0.2761, 0, 0.5], ["Cu", "6j", 0.1842, 0.3747, 0], ["Cu", "6k", 0.121, 0.6459, 0.5], ["As", "3f", 0.1768, 0, 0], ["As", "3f", 0.6452, 0, 0], ["As", "6k", 0.1734, 0.4868, 0.5]], "relaxed_in": "r²SCAN", "starting_structure": "a measured one from the Crystallography Open Database"}, "values": {"plasma_frequency_eV": 1.82, "rms_fermi_velocity_1e5_m_per_s": 2.25, "resistivity_times_mean_free_path_1e-16_ohm_m2": 35.8, "lowest_plasma_frequency_eV": 1.4, "highest_plasma_frequency_eV": 2.46, "resistivity_times_mean_free_path_along_best_axis_1e-16_ohm_m2": 21.1, "resistivity_times_mean_free_path_along_worst_axis_1e-16_ohm_m2": 55.0}, "ground_state": {"method": "r²SCAN", "program": "dft", "energy_above_hull_meV_per_atom": 11, "magnetic_order": "none"}, "notes_on_the_results": {"notes": ["The plasma frequency is 1.40 eV in the ab plane and 2.46 along c, with a root mean square of 1.82. On their own k-mesh, these sums have 0.42 states per eV and atom at the Fermi level.", "The resistivity times λ is 55.0 × 10⁻¹⁶ Ω m² in the ab plane and 21.1 along c, with a harmonic mean of 35.8.", "The remaining notes are on the crystal's structure and ground state.", "Spin–orbit coupling takes the ground state's density of states at the Fermi level from 0.45 to 1.40 per eV per atom. So large a change may come from a sharp peak, and is then unreliable."]}, "run_times": {"this_property": ["r²SCAN single point with band energies, 35 runs (36 atoms, 90 k-points): from 89 s (bands at 28 k-points) to 6.7 min (bands at 132 k-points) on 16 vCPUs (Intel Xeon), summing to 2.2 h.", "BoltzTraP2, band interpolation and Boltzmann transport, 6 runs (36 atoms): from 8 s (58 bands, 28 irreducible k-points) to 60 s (59 bands, 1,452 irreducible k-points) on 4 vCPUs (AMD EPYC), summing to 2.0 min.", "Together these used 35 vCPU-hours."]}}